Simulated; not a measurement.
{"formula": "MgAg6Al", "space_group": "P-6m2", "property": "plasma frequency and Fermi velocity", "method": {"name": "r²SCAN", "program": "The DFT code and BoltzTraP2 26.3.1", "known_error": "In our tests on 28 metals, its plasma frequencies missed the measured ones by 13% in the median and were mostly too high, most of all in the magnets Fe and FeSn, at 1.7 and 2.6 times the measured."}, "notes": ["BoltzTraP2 interpolated the bands from 840 irreducible k-points. The sums over the Fermi surface are at 300 K, without spin–orbit coupling. The plasma frequency is Drude's, unscreened. All electrons are taken to have one mean free path λ, which isn't calculated. Correlations that make electrons heavier are left out."], "values": {"plasma_frequency_eV": 7.13, "rms_fermi_velocity_1e5_m_per_s": 10.7, "resistivity_times_mean_free_path_1e-16_ohm_m2": 11.3, "lowest_plasma_frequency_eV": 6.6, "highest_plasma_frequency_eV": 8.08, "resistivity_times_mean_free_path_along_best_axis_1e-16_ohm_m2": 8.92, "resistivity_times_mean_free_path_along_worst_axis_1e-16_ohm_m2": 13.1}, "structure": {"cell": {"a": 5.759, "c": 4.728}, "sites": [["Mg", "1a", 0, 0, 0], ["Ag", "3j", 0.498, 0.502, 0], ["Ag", "3k", 0.8332, 0.1668, 0.5], ["Al", "1d", "1/3", "2/3", 0.5]], "relaxed_in": "r²SCAN", "starting_structure": "a calculated one from the Open Quantum Materials Database"}, "ground_state": {"method": "r²SCAN", "program": "dft", "energy_above_hull_meV_per_atom": 21, "magnetic_order": "none"}, "notes_on_the_results": {"notes": ["The plasma frequency is 6.60 eV in the ab plane and 8.08 along c, with a root mean square of 7.13. On their own k-mesh, these sums have 0.29 states per eV and atom at the Fermi level.", "The resistivity times λ is 13.1 × 10⁻¹⁶ Ω m² in the ab plane and 8.92 along c, with a harmonic mean of 11.3."]}, "run_times": {"this_property": ["r²SCAN single point with band energies, 2 runs (8 atoms, 441 k-points): 19 s (bands at 60 k-points) and 26 s (bands at 152 k-points) on 4 vCPUs (AMD EPYC).", "r²SCAN single point with band energies, 5 runs (8 atoms, 441 k-points): from 11 s (bands at 330 k-points) to 24 s (bands at 320 k-points) on 16 vCPUs (AMD EPYC), summing to 95 s.", "BoltzTraP2, band interpolation and Boltzmann transport, 4 runs (8 atoms, 5 bands): from 9 s (152 irreducible k-points) to 12 s (840 irreducible k-points) on 4 vCPUs (AMD EPYC), summing to 40 s.", "Together these used 31 vCPU-minutes."]}}